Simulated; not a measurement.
{"formula": "Li2In2SiS6", "space_group": "Cc", "property": "infrared spectrum", "method": {"name": "r²SCAN, from the harmonic vibrations at Γ and the Born charges", "program": "dft", "known_error": "In our tests of r²SCAN on 200 measured infrared and Raman lines of 41 crystals, half of the frequencies were within 1.6% and nine in ten within 7%, soft ones worst, but no intensity was compared with a measurement."}, "notes": ["By symmetry, the optical modes are 31A′ + 32A″, seen in both Raman and infrared spectra.", "Only a few kinds of bond are examined in naming a mode's motion, so it may also stretch others.", "The lines are at their harmonic, transverse frequencies. Stability away from Γ wasn't calculated. Intensities are areas, averaged over directions and for a mole of the formula as it's written. A relative one has the largest as 100. Brackets give the direction of the field that is absorbed. Only the main shares of the kinetic energy are given.", "The remaining notes are on the crystal's structure and ground state.", "The gap in r²SCAN is typically 20 to 30% too narrow, by our tests."], "structure": {"cell": {"a": 12.17, "b": 7.077, "c": 12.15, "beta": 110.04}, "sites": [["Li", "4a", 0, 0.101, 0], ["Li", "4a", 0.2082, 0.2937, 0.6599], ["In", "4a", 0.0218, 0.4022, 0.3093], ["In", "4a", 0.344, 0.0694, 0.0046], ["Si", "4a", 0.2741, 0.2322, 0.2483], ["S", "4a", 0.0159, 0.2545, 0.4916], ["S", "4a", 0.2007, 0.2563, 0.0638], ["S", "4a", 0.2065, 0.0142, 0.7998], ["S", "4a", 0.2259, 0.4768, 0.3226], ["S", "4a", 0.3953, 0.2293, 0.6189], ["S", "4a", 0.4587, 0.2428, 0.3046]], "relaxed_in": "r²SCAN", "starting_structure": "a measured one from the Crystallography Open Database"}, "values": {"infrared_active_lines": 63, "strongest_line_cm-1": 535, "its_intensity_km_per_mol": 528, "total_intensity_km_per_mol": 4228, "highest_polar_longitudinal_frequency_cm-1": 575, "lines": [{"frequency_cm-1": 50, "symmetry": "A″ (∥ b)", "relative_intensity": 0, "raman_active": true, "kinetic_energy": "In 61%, S 34%"}, {"frequency_cm-1": 54, "symmetry": "A′ (⊥ b)", "relative_intensity": 0, "raman_active": true, "kinetic_energy": "In 59%, S 34%"}, {"frequency_cm-1": 57, "symmetry": "A′ (⊥ b)", "relative_intensity": 0, "raman_active": true, "kinetic_energy": "In 67%, S 29%"}, {"frequency_cm-1": 61, "symmetry": "A″ (∥ b)", "relative_intensity": 0, "raman_active": true, "kinetic_energy": "In 62%, S 33%"}, {"frequency_cm-1": 68, "symmetry": "A″ (∥ b)", "relative_intensity": 0, "raman_active": true, "kinetic_energy": "In 74%, S 24%"}, {"frequency_cm-1": 70, "symmetry": "A′ (⊥ b)", "relative_intensity": 6, "raman_active": true, "kinetic_energy": "S 67%, In 24%"}, {"frequency_cm-1": 75, "symmetry": "A″ (∥ b)", "relative_intensity": 0, "raman_active": true, "kinetic_energy": "S 69%, In 21%"}, {"frequency_cm-1": 78, "symmetry": "A′ (⊥ b)", "relative_intensity": 2, "raman_active": true, "kinetic_energy": "S 49%, In 39%"}, {"frequency_cm-1": 89, "symmetry": "A″ (∥ b)", "relative_intensity": 0, "raman_active": true, "kinetic_energy": "In 67%, S 28%"}, {"frequency_cm-1": 89, "symmetry": "A′ (⊥ b)", "relative_intensity": 1, "raman_active": true, "kinetic_energy": "In 57%, S 37%"}, {"frequency_cm-1": 95, "symmetry": "A″ (∥ b)", "relative_intensity": 0, "raman_active": true, "kinetic_energy": "In 65%, S 32%"}, {"frequency_cm-1": 104, "symmetry": "A′ (⊥ b)", "relative_intensity": 4, "raman_active": true, "kinetic_energy": "S 51%, In 32%"}, {"frequency_cm-1": 105, "symmetry": "A″ (∥ b)", "relative_intensity": 0, "raman_active": true, "kinetic_energy": "S 60%, In 21%"}, {"frequency_cm-1": 108, "symmetry": "A′ (⊥ b)", "relative_intensity": 7, "raman_active": true, "kinetic_energy": "In 49%, S 41%"}, {"frequency_cm-1": 110, "symmetry": "A″ (∥ b)", "relative_intensity": 2, "raman_active": true, "kinetic_energy": "S 67%, In 20%"}, {"frequency_cm-1": 128, "symmetry": "A″ (∥ b)", "relative_intensity": 0, "raman_active": true, "kinetic_energy": "S 78%"}, {"frequency_cm-1": 138, "symmetry": "A′ (⊥ b)", "relative_intensity": 5, "raman_active": true, "kinetic_energy": "S 59%, In 21%, Li 16%"}, {"frequency_cm-1": 144, "symmetry": "A′ (⊥ b)", "relative_intensity": 0, "raman_active": true, "kinetic_energy": "S 76%, Li 16%"}, {"frequency_cm-1": 145, "symmetry": "A″ (∥ b)", "relative_intensity": 0, "raman_active": true, "kinetic_energy": "S 73%"}, {"frequency_cm-1": 149, "symmetry": "A′ (⊥ b)", "relative_intensity": 1, "raman_active": true, "kinetic_energy": "S 78%"}, {"frequency_cm-1": 157, "symmetry": "A′ (⊥ b)", "relative_intensity": 3, "raman_active": true, "kinetic_energy": "S 76%"}, {"frequency_cm-1": 158, "symmetry": "A″ (∥ b)", "relative_intensity": 5, "raman_active": true, "kinetic_energy": "S 65%"}, {"frequency_cm-1": 170, "symmetry": "A″ (∥ b)", "relative_intensity": 1, "raman_active": true, "kinetic_energy": "S 87%"}, {"frequency_cm-1": 193, "symmetry": "A″ (∥ b)", "relative_intensity": 16, "raman_active": true, "kinetic_energy": "Li 50%, S 36%"}, {"frequency_cm-1": 194, "symmetry": "A′ (⊥ b)", "relative_intensity": 4, "raman_active": true, "kinetic_energy": "S 53%, Li 38%"}, {"frequency_cm-1": 206, "symmetry": "A′ (⊥ b)", "relative_intensity": 14, "raman_active": true, "kinetic_energy": "S 53%, Li 20%, Si 16%"}, {"frequency_cm-1": 212, "symmetry": "A″ (∥ b)", "relative_intensity": 7, "raman_active": true, "kinetic_energy": "S 53%, In 18%, Si 18%"}, {"frequency_cm-1": 232, "symmetry": "A′ (⊥ b)", "relative_intensity": 26, "raman_active": true, "kinetic_energy": "Li 45%, S 40%"}, {"frequency_cm-1": 232, "symmetry": "A″ (∥ b)", "relative_intensity": 15, "raman_active": true, "kinetic_energy": "Li 48%, S 40%"}, {"frequency_cm-1": 250, "symmetry": "A′ (⊥ b)", "relative_intensity": 48, "raman_active": true, "kinetic_energy": "Li 56%, S 35%"}, {"frequency_cm-1": 256, "symmetry": "A″ (∥ b)", "relative_intensity": 0, "raman_active": true, "kinetic_energy": "Li 48%, S 45%"}, {"frequency_cm-1": 262, "symmetry": "A″ (∥ b)", "relative_intensity": 21, "raman_active": true, "kinetic_energy": "S 68%, Li 18%", "motion": "stretches In–S"}, {"frequency_cm-1": 266, "symmetry": "A′ (⊥ b)", "relative_intensity": 8, "raman_active": true, "kinetic_energy": "S 78%", "motion": "stretches In–S"}, {"frequency_cm-1": 276, "symmetry": "A″ (∥ b)", "relative_intensity": 9, "raman_active": true, "kinetic_energy": "S 68%, Li 25%", "motion": "stretches In–S"}, {"frequency_cm-1": 283, "symmetry": "A′ (⊥ b)", "relative_intensity": 8, "raman_active": true, "kinetic_energy": "S 75%, Li 15%", "motion": "stretches In–S"}, {"frequency_cm-1": 283, "symmetry": "A″ (∥ b)", "relative_intensity": 2, "raman_active": true, "kinetic_energy": "S 76%, Li 19%", "motion": "stretches In–S"}, {"frequency_cm-1": 286, "symmetry": "A′ (⊥ b)", "relative_intensity": 6, "raman_active": true, "kinetic_energy": "S 71%, In 16%", "motion": "stretches In–S"}, {"frequency_cm-1": 291, "symmetry": "A′ (⊥ b)", "relative_intensity": 41, "raman_active": true, "kinetic_energy": "S 69%, Li 22%", "motion": "stretches In–S"}, {"frequency_cm-1": 292, "symmetry": "A″ (∥ b)", "relative_intensity": 1, "raman_active": true, "kinetic_energy": "S 75%", "motion": "stretches In–S"}, {"frequency_cm-1": 296, "symmetry": "A″ (∥ b)", "relative_intensity": 2, "raman_active": true, "kinetic_energy": "S 78%", "motion": "stretches In–S"}, {"frequency_cm-1": 296, "symmetry": "A′ (⊥ b)", "relative_intensity": 28, "raman_active": true, "kinetic_energy": "S 83%", "motion": "stretches In–S"}, {"frequency_cm-1": 298, "symmetry": "A′ (⊥ b)", "relative_intensity": 13, "raman_active": true, "kinetic_energy": "Li 59%, S 33%"}, {"frequency_cm-1": 300, "symmetry": "A′ (⊥ b)", "relative_intensity": 20, "raman_active": true, "kinetic_energy": "S 51%, Li 40%", "motion": "stretches In–S"}, {"frequency_cm-1": 302, "symmetry": "A″ (∥ b)", "relative_intensity": 20, "raman_active": true, "kinetic_energy": "Li 65%, S 30%"}, {"frequency_cm-1": 305, "symmetry": "A′ (⊥ b)", "relative_intensity": 54, "raman_active": true, "kinetic_energy": "Li 57%, S 38%"}, {"frequency_cm-1": 310, "symmetry": "A″ (∥ b)", "relative_intensity": 15, "raman_active": true, "kinetic_energy": "S 56%, Li 33%", "motion": "stretches In–S"}, {"frequency_cm-1": 313, "symmetry": "A″ (∥ b)", "relative_intensity": 36, "raman_active": true, "kinetic_energy": "Li 72%, S 25%"}, {"frequency_cm-1": 317, "symmetry": "A′ (⊥ b)", "relative_intensity": 9, "raman_active": true, "kinetic_energy": "S 61%, Li 30%", "motion": "stretches In–S"}, {"frequency_cm-1": 318, "symmetry": "A″ (∥ b)", "relative_intensity": 4, "raman_active": true, "kinetic_energy": "S 82%", "motion": "bends SiS₄ groups"}, {"frequency_cm-1": 325, "symmetry": "A″ (∥ b)", "relative_intensity": 10, "raman_active": true, "kinetic_energy": "S 74%", "motion": "stretches In–S"}, {"frequency_cm-1": 327, "symmetry": "A′ (⊥ b)", "relative_intensity": 6, "raman_active": true, "kinetic_energy": "S 56%, Li 37%", "motion": "stretches In–S"}, {"frequency_cm-1": 329, "symmetry": "A′ (⊥ b)", "relative_intensity": 32, "raman_active": true, "kinetic_energy": "S 54%, Li 41%"}, {"frequency_cm-1": 331, "symmetry": "A′ (⊥ b)", "relative_intensity": 14, "raman_active": true, "kinetic_energy": "S 65%, Li 25%", "motion": "bends SiS₄ groups"}, {"frequency_cm-1": 340, "symmetry": "A″ (∥ b)", "relative_intensity": 0, "raman_active": true, "kinetic_energy": "S 63%, Li 27%", "motion": "stretches In–S"}, {"frequency_cm-1": 349, "symmetry": "A″ (∥ b)", "relative_intensity": 0, "raman_active": true, "kinetic_energy": "Li 61%, S 36%"}, {"frequency_cm-1": 410, "symmetry": "A″ (∥ b)", "relative_intensity": 2, "raman_active": true, "kinetic_energy": "S 98%", "motion": "stretches Si–S symmetrically"}, {"frequency_cm-1": 419, "symmetry": "A′ (⊥ b)", "relative_intensity": 0, "raman_active": true, "kinetic_energy": "S 99%", "motion": "stretches Si–S symmetrically"}, {"frequency_cm-1": 524, "symmetry": "A″ (∥ b)", "relative_intensity": 37, "raman_active": true, "kinetic_energy": "Si 64%, S 35%", "motion": "stretches Si–S antisymmetrically"}, {"frequency_cm-1": 524, "symmetry": "A′ (⊥ b)", "relative_intensity": 70, "raman_active": true, "kinetic_energy": "Si 64%, S 35%", "motion": "stretches Si–S antisymmetrically"}, {"frequency_cm-1": 535, "symmetry": "A′ (⊥ b)", "relative_intensity": 100, "raman_active": true, "kinetic_energy": "Si 64%, S 35%", "motion": "stretches Si–S antisymmetrically"}, {"frequency_cm-1": 559, "symmetry": "A″ (∥ b)", "relative_intensity": 29, "raman_active": true, "kinetic_energy": "Si 63%, S 36%", "motion": "stretches Si–S antisymmetrically"}, {"frequency_cm-1": 566, "symmetry": "A′ (⊥ b)", "relative_intensity": 28, "raman_active": true, "kinetic_energy": "Si 65%, S 35%", "motion": "stretches Si–S antisymmetrically"}, {"frequency_cm-1": 566, "symmetry": "A″ (∥ b)", "relative_intensity": 5, "raman_active": true, "kinetic_energy": "Si 62%, S 37%", "motion": "stretches Si–S antisymmetrically"}]}, "ground_state": {"method": "r²SCAN", "program": "dft", "energy_above_hull_meV_per_atom": 0, "magnetic_order": "none"}, "notes_on_the_results": {"notes": ["The Born charges, as means over directions and each element's atoms, are 1.17 for Li, 2.74 for In, 2.67 for Si and −1.75 for S. A line's dipole needn't follow from the mean Born charges, since their principal values run from 1.98 to 3.37 for In, from 1.87 to 3.22 for Si and from −2.74 to −1.00 for S."]}, "run_times": {"this_property": ["r²SCAN DFPT Γ-point phonons, permittivity and Born charges with their ground state (22 atoms, 32 k-points, further k-points of its own for the field's response): 8 s on one H100 GPU."]}}